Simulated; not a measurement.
{"formula": "Mg2TiO4", "space_group": "Fd-3m", "property": "point defect", "of": {"defect": "O vacancy"}, "method": {"name": "r²SCAN supercell at one k-point, searched from several starting structures in PBEsol, corrected for its size, and set against HSE06's band edges", "program": "VASP 6.6.1, with our DFT code for the band edges and the permittivity, and pydefect 0.10.1 for the correction", "known_error": "Seven anion vacancies' levels were 0.6 eV from measured ones on average; formation energies were 0.5 eV off for Schottky and Frenkel pairs, nearly all in halides, and a like calculation of neutral oxygen vacancies was 0.8 eV off."}, "notes": ["Charges from +2 to −2 were calculated, in a supercell of 84 atoms whose images lie 10.3 Å apart. There, at one mean-value k-point, away from Γ, VASP relaxed ten defect structures with PBEsol, and then, with r²SCAN, the best at each charge that the defect held. A relaxation stops, often at its first step in the second functional, once it is predicted to gain under 4 meV more in the first or 8 meV in the second, and that gain is counted. One that runs out of steps may have up to 50 meV left. The size correction (after Kumagai and Oba) uses a static permittivity of 9.6.", "The remaining notes are on the crystal's structure and ground state.", "In a wide-gap oxide of Ti, V, Nb, Ta, Mo or W, the gap in r²SCAN is typically 0 to 15% below the measured edge of absorption, by our tests."], "caution": "Some of these results are doubtful; see the notes after them.", "values": {"host_band_gap_eV": 6.3, "stable_charges": [2, 1, 0], "transition_levels": [{"charges": "+2/+1", "above_valence_band_eV": 2.43, "below_conduction_band_eV": 3.87}, {"charges": "+1/0", "above_valence_band_eV": 4.22, "below_conduction_band_eV": 2.08}], "formation_energy_with_fermi_level_at_valence_band_top_eV": {"+2": -4.41, "+1": -1.98, "0": 2.25, "-1": 8.63}, "formation_energy_with_fermi_level_in_mid_gap_eV": 1.17, "growth_for_these_energies": {"favours_the_defect": "most", "chemical_potentials_from_elements_at_0_K_eV": {"O": -4.65}, "in_equilibrium_with": ["solid MgO from the Materials Project", "solid MgTiO₃ from the Materials Project", "solid TiO from the Materials Project"]}, "opposite_growth": {"chemical_potentials_from_elements_at_0_K_eV": {"O": -1.1}, "in_equilibrium_with": ["O₂ gas at 1000 K and 1 bar"], "adds_to_formation_energy_eV": 3.55}, "unpaired_electrons": {"+2": 0, "+1": 1, "0": 0}, "capture_of_a_carrier": {"charge_before": 2, "captures": "electron", "zero_phonon_line_eV": 3.87, "relaxation_energy_eV": 0.73, "mean_phonon_energy_meV": 78, "huang_rhys_factor": 9.3, "classical_barrier_to_nonradiative_capture_eV": 3.39, "emission_peak_if_radiative_eV": 3.14, "emission_width_at_300_K_eV": 0.59}}, "structure": {"origin_choice": 2, "cell": {"a": 8.378}, "sites": [["Mg", "16c", 0, 0, 0], ["Ti", "8b", 0.375, 0.375, 0.375], ["O", "32e", 0.2482, 0.2482, 0.2482]], "relaxed_in": "r²SCAN", "starting_structure": "a calculated one from the Open Quantum Materials Database"}, "ground_state": {"method": "r²SCAN", "program": "our DFT code", "energy_above_hull_meV_per_atom": 0, "magnetic_order": "none"}, "notes_on_the_results": {"notes": ["Aligned by the mean electrostatic potential, HSE06's valence-band top lies 0.76 eV below r²SCAN's, and its conduction-band bottom 0.56 eV above r²SCAN's, whose gap is 4.97 eV with the supercell's settings. Unless it is said below, a deep level stays put while those edges move, so its depth changes by that edge's shift.", "No negative state was found to be stable in the gap (though the crossing (0/−1) lies only 0.08 eV inside the conduction band).", "At a charge of +2, its nearest Ti (at first 1.84 Å away) moves about 0.25 Å outwards, and its 3 nearest Mg (at first 2.08 Å away) move about 0.25 Å outwards. At a charge of +1, with one unpaired electron and 75% of the atoms' spin on one Ti, its nearest Ti (at first 1.84 Å away) moves about 0.2 Å outwards, and its 3 nearest Mg (at first 2.08 Å away) move about 0.15 Å outwards. At a charge of 0, its nearest Ti (at first 1.84 Å away) moves about 0.15 Å outwards, and its 3 nearest Mg (at first 2.08 Å away) move by under 0.05 Å on average.", "At a charge of +2 the defect can capture an electron from the conduction-band bottom, which frees 3.87 eV. The atoms then move, by 1.1 amu^½ Å in mass-weighted distance, and give 0.73 eV to phonons, so the emission peaks at 3.14 eV. Of that relaxation, 0.36 eV is the correction for the cell's size, mostly for the ions' polarisation beyond it. The motion and its forces are only those within the cell. By the forces that set off that motion, the phonons' mean energy is 78 meV, and so the Huang–Rhys factor is 9.3. That makes the band 0.56 eV wide at half its height in the cold, and 0.59 eV at 300 K. The two states' parabolas cross 3.4 eV up, which is the classical barrier to capture without light. Any error in HSE06's gap passes into these energies. Stiff modes rule the phonons' mean energy, so the Huang–Rhys factor is a lower bound. The electron is taken from its band's edge, though by this method it first traps itself in this crystal, by 1.04 eV, which would lower the zero-phonon line by as much. In our tests in GaN, this method's emission peaks were 0.15 to 0.9 eV too low.", "O₂ is taken as no richer than at 1000 K and 1 bar, and all else is at 0 K. With the Fermi level less than 2.20 eV above the valence-band top its energy is below zero, so it would form until it had pushed the Fermi level back.", "At a charge of −1, where it isn't stable, the last carriers may be the band's own, which only so small a cell holds near the defect. In such a compound of Ti, HSE06's gap may be too wide as well as too narrow, and the levels' depths err with it. The edges' error also passes into the formation energies of charged states, and of those with a shallow or localised carrier."]}, "run_times": {"this_property": ["Our DFT code, r²SCAN single point (14 atoms, 4×4×4 k-mesh): 5 s on 4 vCPUs (AMD EPYC).", "Our DFT code, HSE06 single point with band energies (14 atoms, 4×4×4 k-mesh, bands at 1 k-point): 31 s on 16 vCPUs (AMD EPYC).", "Our DFT code, r²SCAN single point with band energies (14 atoms, 5×5×5 k-mesh, bands at 4 k-points): 9 s on 4 vCPUs (AMD EPYC).", "Our DFT code, r²SCAN DFPT Γ-point phonons, permittivity and Born charges with their ground state (14 atoms, 4×4×4 k-mesh, further k-points of its own for the field's response): 22 s on 16 vCPUs (AMD EPYC).", "pydefect, finite-size charge corrections, 13 runs: 2 to 4 s each on 4 vCPUs (Intel Xeon), summing to 30 s.", "Its runs, timed or not, include those on the perfect crystal, and any on an element, but not those behind its hull of competing phases."]}}